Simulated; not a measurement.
{"formula": "BaMnO3", "space_group": "P6_3/mmc", "property": "relaxed structure and ground state", "method": {"name": "SCAN", "program": "VASP 6.6.1", "in_general": "The crystal is relaxed with density functional theory in VASP, a plane-wave PAW code, using SCAN, a meta-GGA functional, with spin. DFT starts from a learned potential's guess (PET-MAD or PET-OMat) where that lies near the starting structure, and from the starting structure too where the guess goes far. A few collinear magnetic orders are tried wherever a moment survives, and the relaxation keeps the starting symmetry unless such an order lowers it. All this is at 0 K, for perfectly ordered crystals, without zero-point energy, spin–orbit coupling, a Hubbard U or long-range dispersion forces. VASP gives the energies, forces and stresses, and our own optimiser moves the atoms and the cell, with the stress corrected for the finite cutoff."}, "structure": {"cell": {"a": 5.702, "c": 4.793}, "sites": [["Ba", "2c", "1/3", "2/3", 0.25], ["Mn", "2a", 0, 0, 0], ["O", "6h", 0.8517, 0.7034, 0.25]], "relaxed_in": "SCAN", "starting_structure": "a calculated one from the Materials Project", "before_relaxation": {"space_group": "P6_3mc", "cell": {"a": 5.721, "c": 4.882}, "sites": [["Ba", "2b", "1/3", "2/3", 0], ["Mn", "2a", 0, 0, 0.2344], ["O", "6c", 0.1477, 0.8523, 0.4842]]}}, "values": {"volume_Å3_per_atom": 13.5, "density_g_per_cm3": 5.91, "formation_energy_eV_per_atom": -2.679, "band_gap_eV": 2.93, "least_direct_gap_eV": 2.93, "magnetic_order": "antiferromagnetic", "net_spin_moment_μB_per_formula_unit": 0.0, "largest_atomic_spin_moment_μB": 2.31}, "measured": ["Measured at an unlisted temperature: a = 5.699 Å and c = 4.815 Å (Cussen and Battle, Chemistry of Materials 12, 831, 2000; COD 4002228). The relaxed volume is 0.3% smaller. In the measured cell, the relaxed fractional coordinates put every atom within 0.02 Å of its measured place."], "notes_on_the_results": {"notes": ["Relaxed BaMnO₃: space group P6_3/mmc, 10 atoms in the primitive cell, 13.50 Å³ per atom, 5.91 g/cm³", "The crystal began in space group P6_3mc with 10 atoms in the primitive cell, and ended within 0.03 Å of this higher symmetry.", "Neighbours: Ba has 12 O (6 at 2.86 and 6 at 3.01 Å) [BaO₁₂ anticuboctahedron]. Mn has 6 O at 1.89 Å and 2 Mn at 2.40 Å [MnO₆ octahedron, angles 84 to 96°]. O has 2 Mn at 1.89 Å (79° apart) and 4 Ba (2 at 2.86 and 2 at 3.01 Å). The shortest Ba–Mn distance is 3.50 Å.", "DFT ends in this structure both from the starting structure and from a learned potential's guess.", "Formation energy: −2.679 eV per atom, from bcc Ba (space group Im-3m), antiferromagnetic δ-Mn (space group Im-3m, not its usual form) and O₂ molecules.", "Magnetism: antiferromagnetic, with no net moment. Spins are opposed in all of the Mn–Mn pairs at 2.40 Å. The spins form alternating (001) layers, 2.4 Å apart. The moments within atomic spheres, whose radii are about 0.4 of each atom's shortest bond and so grow with it, are Mn ±2.31 μB.", "This is the lowest state found from seven collinear starts. On the structure relaxed from parallel spins, rougher runs with fewer k-points give the states these energies in meV per Mn, by the share of Mn–Mn pairs that are opposed: all at 2.43 Å and 2/3 at 5.70 Å, −145; this order (all at 2.43 Å and none at 5.70 Å), −145; half at 2.43 Å and none at 5.70 Å, −76; half at 2.43 Å and 2/3 at 5.70 Å, −75; parallel, 0. With each relaxed and with the full k-points, this state lies 155 meV per Mn below parallel spins. The list leaves out further states, from −0.6 up.", "Band gap (SCAN): 2.93 eV, direct, at Γ."]}, "run_times": {"this_calculation": ["The learned potential PET-OMat, first guess at the structure, which DFT may not use (10 atoms): 10 s on 4 vCPUs (Intel Xeon).", "VASP, SCAN single point, 8 runs (light settings): from 86 s (10 atoms, 4×4×4 k-mesh) to 11 min (20 atoms, 32 k-points, spin-polarised) on 4 vCPUs, summing to 46 min.", "VASP, SCAN single point (20 atoms, 32 k-points, spin-polarised, light settings): 7.0 min on 16 vCPUs (Intel Xeon).", "The learned potential PET-OMat, finite-difference Hessian to precondition DFT's relaxation, 8 runs: from 8 s to 12 s (both of those: 10 atoms) on 4 vCPUs (AMD EPYC), summing to 80 s.", "VASP, SCAN relaxation, 8 runs (spin-polarised): from 7.3 min (10 atoms, 36 k-points, 3 steps) to 25 min (20 atoms, 32 k-points, 6 steps) on 16 vCPUs, summing to 1.9 h.", "VASP, SCAN single point with band energies (10 atoms, 189 k-points, bands at 101 k-points, spin-polarised): 11 min on 16 vCPUs (AMD EPYC).", "Together these used 38 vCPU-hours."]}}